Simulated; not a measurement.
{"formula": "CaFeNb2N4", "space_group": "Cmcm", "property": "altermagnetism and spin splitting", "method": {"name": "r²SCAN", "program": "dft", "known_error": "Its classing of a given order agreed with a second analysis for all 137 antiferromagnets in our tests, so it is as sure as the calculated order and structure."}, "notes": ["The remaining notes are on the crystal's structure and ground state.", "r²SCAN can give a metal moments that are too large, or that the real one lacks, and can choose the wrong order."], "caution": "The crystal's structure or ground state is in some doubt; see the notes after the results.", "values": {"is_altermagnet": false, "largest_spin_moment_within_a_sphere_μB": 2.22}, "structure": {"cell": {"a": 3.125, "b": 10.7, "c": 10.813}, "sites": [["Ca", "4c", 0, 0.1066, 0.25], ["Fe", "4c", 0, 0.8405, 0.25], ["Nb", "8f", 0, 0.3694, 0.0481], ["N", "4a", 0, 0, 0], ["N", "4c", 0, 0.4405, 0.25], ["N", "8f", 0, 0.2717, 0.6115]], "relaxed_in": "r²SCAN", "starting_structure": "a calculated one from the Alexandria database"}, "ground_state": {"method": "r²SCAN", "program": "dft", "energy_above_hull_meV_per_atom": 34, "magnetic_order": "antiferromagnetic"}, "notes_on_the_results": {"notes": ["In the calculated order, spins are opposed in all of the Fe–Fe pairs at 3.13 Å. The real crystal's pattern can be another.", "It isn't an altermagnet, since a translation takes one spin's atoms to the other's, which makes the two spins' bands the same at every k-point. None of the orders that were searched is one.", "The remaining notes are on the crystal's structure and ground state.", "A non-collinear magnetic order, of which none was calculated, is likely to be lower.", "In its magnetic order, a distortion shifts atoms by up to 0.01 Å, which is averaged out in the structure that is given.", "The ground state's bands, in r²SCAN, touch or overlap only slightly, and that functional can close a real gap."]}}